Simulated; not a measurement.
{"formula": "Ag10Si3S11", "space_group": "P-1", "property": "point defect", "of": {"defect": "F on S's site", "site": ["S", "2i", 0.285, 0.1564, 0.609]}, "method": {"name": "HSE06 supercell at one k-point, with the atoms held where r²SCAN left them after a search in PBEsol, and corrected for its size", "program": "VASP 6.6.1, with our DFT code for the band gap and the permittivities, and pydefect 0.10.1 for the correction"}, "notes": ["Only the nearest neighbours are listed, so longer bonds may be left out.", "The remaining notes are on the crystal's structure and ground state.", "r²SCAN puts Cu's and Ag's filled d levels too high, so such a compound's gap is typically 0.6 to 1.1 eV too narrow, and can close."], "caution": "Some of these results are doubtful; see the notes after them.", "values": {"host_band_gap_eV": 2.01, "stable_charges": [1, -1], "transition_levels": [{"charges": "+1/-1", "above_valence_band_eV": 1.68, "below_conduction_band_eV": 0.33}]}, "structure": {"cell": {"a": 6.433, "b": 12.389, "c": 13.569, "alpha": 68.7, "beta": 80.06, "gamma": 79.15}, "sites": [["Ag", "2i", 0.0087, 0.2668, 0.3129], ["Ag", "2i", 0.0588, 0.687, 0.4706], ["Ag", "2i", 0.1143, 0.9625, 0.6534], ["Ag", "2i", 0.2051, 0.5852, 0.0357], ["Ag", "2i", 0.2349, 0.4007, 0.8316], ["Ag", "2i", 0.2864, 0.8375, 0.1225], ["Ag", "2i", 0.2851, 0.3615, 0.6297], ["Ag", "2i", 0.3278, 0.0234, 0.9009], ["Ag", "2i", 0.3916, 0.9674, 0.2989], ["Ag", "2i", 0.3367, 0.7308, 0.8108], ["Si", "2i", 0.1938, 0.1793, 0.0639], ["Si", "2i", 0.3024, 0.5137, 0.3021], ["Si", "2i", 0.4845, 0.2094, 0.4604], ["S", "2i", 0.0168, 0.5258, 0.6647], ["S", "2i", 0.0312, 0.3285, 0.1049], ["S", "2i", 0.1053, 0.0175, 0.1782], ["S", "2i", 0.1111, 0.2021, 0.911], ["S", "2i", 0.1945, 0.8639, 0.5141], ["S", "2i", 0.285, 0.1564, 0.609], ["S", "2i", 0.3232, 0.6796, 0.3084], ["S", "2i", 0.3954, 0.1718, 0.3365], ["S", "2i", 0.4704, 0.4962, 0.1577], ["S", "2i", 0.4705, 0.8186, 0.9456], ["S", "2i", 0.4819, 0.3963, 0.4295]], "relaxed_in": "r²SCAN", "starting_structure": "a calculated one from the Materials Project"}, "ground_state": {"method": "r²SCAN", "program": "our DFT code", "energy_above_hull_meV_per_atom": 0, "magnetic_order": "none"}, "notes_on_the_results": {"notes": ["Charges from +1 to −1 were calculated, in a supercell of 96 atoms whose images lie 12.8 Å apart. There, at one mean-value k-point, away from Γ, VASP relaxed 13 defect structures with PBEsol, and then, with r²SCAN, the best at each charge that the defect held. A relaxation stops, often at its first step in the second functional, once it is predicted to gain under 4 meV more in the first or 8 meV in the second, and that gain is counted. One that runs out of steps may have up to 50 meV left. The size correction (after Kumagai and Oba) uses a static permittivity of 11.3 to 14.7 by axis. Of three sites it is on the one that is lowest at a charge of +1, by 0.29 and 0.49 eV in PBEsol. Its other charges were started only there, and on another site its levels may differ. Of the eleven sites that S has, only three were calculated.", "VASP then ran HSE06 on three of the defect's structures and on the perfect cell, with the atoms held. Those are the states that were stable in r²SCAN or might become so, and the hybrid hasn't tested any other charge. The valence-band top is the perfect cell's highest level, moved by r²SCAN's step from its k-point to the true top, and the gap of 2.0 eV is HSE06's by our DFT code.", "As the Fermi level rises through the gap, the defect's charge goes from +1 to −1. (+1/−1) lies 1.68 eV above the valence-band top and 0.33 eV below the conduction-band bottom. It takes more than one electron at once (negative U), and there the charge 0 lies 0.30 eV higher by a hydrogen-like estimate.", "Counting from the valence-band top, the study from r²SCAN's energies, in the same gap, has (+1/−1) at 1.57 eV.", "At a charge of +1, it has 1 Si at 1.62 Å, where S had 1 Si at 2.15 Å and 4 Ag at 2.56 to 2.74 Å (of which 4 Ag are now 3.08 to 3.36 Å away), and lies 0.6 Å off the site, and one Ag atom has moved 1.0 Å away from the defect's site. At a charge of −1, it has 1 Si at 1.63 Å and 1 Ag at 2.63 Å, where S had 1 Si at 2.15 Å and 4 Ag at 2.56 to 2.74 Å (of which 3 Ag are now 2.91 to 3.14 Å away), and lies 1.1 Å off the site, and one Ag atom has moved 1.4 Å off its site.", "The remaining notes are on the crystal's structure and ground state.", "The crystal's relaxation moved far from the starting structure."], "on_the_method": {"known_error": "Twenty donors' levels were 0.13 eV from measured ones on average, but the eight deeper than 0.1 eV were 0.3 off and the worst 1.2."}}, "run_times": {"this_property": ["Our DFT code, r²SCAN single point (48 atoms, 12 k-points): 7 s on 16 vCPUs (AMD EPYC).", "Our DFT code, HSE06 single point with band energies (48 atoms, 6 k-points, bands at 1 k-point): 4.8 min on 32 vCPUs (Intel Xeon).", "Our DFT code, r²SCAN single point with band energies (48 atoms, 30 k-points, bands at 4 k-points): 61 s on 16 vCPUs (Intel Xeon).", "Our DFT code, r²SCAN DFPT Γ-point phonons, permittivity and Born charges with their ground state (48 atoms, 24 k-points, further k-points of its own for the field's response): 38 min on 16 vCPUs (Intel Xeon).", "Our DFT code, r²SCAN DFPT Γ-point phonons with their ground state (48 atoms, 72 k-points): 70 min on 16 vCPUs (Intel Xeon).", "pydefect, finite-size charge corrections, 14 runs: 2 to 3 s each on 4 vCPUs, summing to 29 s.", "Its runs, timed or not, include those on the perfect crystal, and the semilocal search for the defect's structures."]}}